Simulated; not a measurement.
{"material": "amorphous Zr₀.₉Hf₀.₁O₂ on SiGe", "family": "amorphous insulators on silicon, germanium and other cubic channels", "design": {"channel": "SiGe", "host": "Zr", "guest": "Hf", "share": 0.1, "nitrogen": 0}, "what": "one cell of amorphous Zr₀.₉Hf₀.₁O₂", "formula": "Hf3Zr30O66", "method": "Quenched from the melt with the learned potential PET-MAD, which also gave the vibrations, and relaxed with its cell in r²SCAN (our DFT code). The gap with vibrations is from one snapshot, so its difference from the gap at rest is noisy. A gap is at Γ. It passes over one filled level for every 20 anions, and up to as many empty ones that are spread over fewer than ten atoms. The optical permittivity is from r²SCAN in VASP.", "check_against_measurements": {"summary": "This method failed its check, against internal photoemission from one group on 12 channels and photoemission from seven groups on silicon. Between channels, a change in the insulator's conduction edge over the channel's valence edge was 0.68 eV off (root mean square), where 0.5 was allowed and predicting no change gives 0.70. A change of insulator was 0.69 eV off for electrons, against 0.64, and 0.87 for holes, against 0.92. Without silica, both were about twice as far off as predicting no change. Against internal photoemission, the conduction edges of insulators other than silica lay 0.5 eV too low on silicon, on average, and 0.5 eV too high on germanium. Barriers for holes were 0.7 eV too high on average, and Al₂O₃'s and HfO₂'s on silicon 0.9 to 2.3 eV too high. Nine of the alloy channels weren't compared, SiGe among them. The channel's gap, which the barrier for electrons subtracts, is unchecked, as are the density, the permittivity and the bonds.", "properties": {}}, "caveats": ["By our own rule, a cell is partly crystallised if its cations' strongest Bragg peak is over half a perfect crystal's. Glassy ones have 0.15 to 0.4 of it, and some lie between.", "The hybrid's gaps of these glasses can miss those of real films by about 2 eV either way. Silica's is 9.9 eV against a measured 8.9 (Afanas'ev and Stesmans, 2000)."], "quench_ps": 14.1, "partly_crystallised": false, "density_g_cm3": 5.469, "optical_permittivity_zz": 4.433, "gap_ev": {"r2scan": 4.188, "hse06": 5.262, "dielectric_dependent_pbe0": 5.797, "dielectric_dependent_pbe0_with_vibrations": 5.249}, "cations": {"Hf": {"anions_around": 6.0, "median_bond_angstrom": 2.072}, "Zr": {"anions_around": 6.367, "median_bond_angstrom": 2.13}}, "largest_force_left_ev_angstrom": 0.047, "structure_from_learned_potential": {"lattice_angstrom": [[10.946, 0.0, 0.0], [0.0, 10.946, 0.0], [0.0, 0.0, 10.946]], "sites_fractional": [["O", 0.531, 0.5796, 0.8593], ["Zr", 0.3634, 0.7542, 0.5404], ["Zr", 0.4483, 0.1727, 0.7536], ["O", 0.3089, 0.1474, 0.6328], ["O", 0.8299, 0.4929, 0.7567], ["O", 0.3068, 0.9784, 0.2793], ["O", 0.2797, 0.613, 0.1994], ["Zr", 0.4528, 0.396, 0.5178], ["O", 0.1663, 0.804, 0.1914], ["O", 0.942, 0.7259, 0.8602], ["Zr", 0.0653, 0.7826, 0.7467], ["O", 0.5163, 0.6575, 0.1857], ["O", 0.8024, 0.4323, 0.5201], ["O", 0.4523, 0.795, 0.7141], ["O", 0.9131, 0.8346, 0.098], ["Zr", 0.6994, 0.4106, 0.3475], ["O", 0.9877, 0.896, 0.6154], ["O", 0.201, 0.6704, 0.46], ["Zr", 0.8225, 0.851, 0.9311], ["O", 0.0514, 0.3074, 0.9798], ["O", 0.5791, 0.525, 0.4531], ["Zr", 0.1784, 0.2625, 0.6988], ["O", 0.588, 0.2809, 0.4171], ["O", 0.8388, 0.2418, 0.0606], ["Zr", 0.6004, 0.6979, 0.3614], ["O", 0.3725, 0.5619, 0.5955], ["O", 0.2747, 0.9098, 0.5551], ["O", 0.8605, 0.0017, 0.3151], ["Zr", 0.3287, 0.8482, 0.8443], ["O", 0.3335, 0.2379, 0.1556], ["Zr", 0.9018, 0.871, 0.4496], ["Zr", 0.122, 0.6371, 0.2905], ["O", 0.4271, 0.3696, 0.7121], ["O", 0.831, 0.1983, 0.5539], ["O", 0.0088, 0.6381, 0.6136], ["O", 0.9193, 0.9792, 0.8411], ["O", 0.0582, 0.1584, 0.7919], ["Zr", 0.8346, 0.6702, 0.1618], ["O", 0.262, 0.3639, 0.5194], ["O", 0.5552, 0.7865, 0.5176], ["O", 0.6719, 0.3825, 0.8704], ["Zr", 0.9571, 0.1407, 0.9496], ["Zr", 0.1629, 0.5237, 0.5758], ["O", 0.0738, 0.9515, 0.3891], ["O", 0.9925, 0.5709, 0.1665], ["Zr", 0.3568, 0.8028, 0.1853], ["Zr", 0.9733, 0.2957, 0.4569], ["O", 0.7279, 0.7067, 0.0099], ["Zr", 0.7058, 0.9882, 0.2218], ["Zr", 0.9329, 0.0717, 0.6746], ["O", 0.2895, 0.2314, 0.8591], ["Zr", 0.0362, 0.9292, 0.2056], ["O", 0.0978, 0.209, 0.3515], ["O", 0.6529, 0.9067, 0.8536], ["Zr", 0.7094, 0.5697, 0.8836], ["O", 0.4964, 0.9424, 0.1368], ["O", 0.8282, 0.1886, 0.7968], ["O", 0.391, 0.432, 0.3286], ["O", 0.3438, 0.1812, 0.3932], ["O", 0.0705, 0.141, 0.5644], ["Zr", 0.2153, 0.051, 0.4612], ["Zr", 0.4273, 0.5073, 0.1608], ["O", 0.0341, 0.3727, 0.6095], ["Zr", 0.6258, 0.8543, 0.6718], ["O", 0.5972, 0.145, 0.1392], ["Hf", 0.5671, 0.0167, 0.9778], ["O", 0.7261, 0.7015, 0.7311], ["Zr", 0.8343, 0.5996, 0.6033], ["Zr", 0.9549, 0.391, 0.1234], ["O", 0.8089, 0.4867, 0.0487], ["Hf", 0.2332, 0.3283, 0.3237], ["Zr", 0.7629, 0.3272, 0.7073], ["Zr", 0.4357, 0.1043, 0.2507], ["O", 0.5451, 0.0356, 0.6453], ["O", 0.6013, 0.2599, 0.6432], ["O", 0.7818, 0.7322, 0.4878], ["O", 0.7666, 0.9711, 0.5736], ["Zr", 0.6674, 0.2973, 0.0344], ["O", 0.7068, 0.8107, 0.2547], ["O", 0.4137, 0.7569, 0.3589], ["Zr", 0.3702, 0.5267, 0.7907], ["O", 0.9622, 0.7516, 0.3156], ["O", 0.3589, 0.7746, 0.0013], ["O", 0.1997, 0.4471, 0.7517], ["O", 0.0494, 0.0634, 0.0847], ["Hf", 0.2384, 0.3113, 0.0158], ["O", 0.2357, 0.6909, 0.7404], ["O", 0.0931, 0.4639, 0.3934], ["O", 0.7415, 0.5806, 0.2916], ["O", 0.5656, 0.1862, 0.9109], ["O", 0.1601, 0.9047, 0.8365], ["O", 0.7503, 0.9987, 0.0408], ["O", 0.8696, 0.3419, 0.2932], ["Zr", 0.6502, 0.1184, 0.5207], ["O", 0.3474, 0.4559, 0.9887], ["O", 0.5871, 0.0408, 0.3618], ["O", 0.1495, 0.3895, 0.1685], ["O", 0.5949, 0.4004, 0.1702], ["O", 0.4182, 0.0103, 0.8656]]}, "structure_after_r2scan": {"lattice_angstrom": [[10.947, 0.108, -0.023], [0.108, 11.128, 0.032], [-0.023, 0.032, 10.789]], "sites_fractional": [["O", 0.5234, 0.5772, 0.8762], ["Zr", 0.3635, 0.7514, 0.5424], ["Zr", 0.4489, 0.1703, 0.7501], ["O", 0.3063, 0.1443, 0.6309], ["O", 0.827, 0.4911, 0.7629], ["O", 0.3069, 0.9755, 0.2817], ["O", 0.2807, 0.6155, 0.1932], ["Zr", 0.4547, 0.3975, 0.5185], ["O", 0.1659, 0.805, 0.1944], ["O", 0.9431, 0.7323, 0.8507], ["Zr", 0.0723, 0.7783, 0.7404], ["O", 0.5188, 0.6567, 0.1831], ["O", 0.8, 0.4339, 0.525], ["O", 0.461, 0.7923, 0.7115], ["O", 0.9157, 0.832, 0.0981], ["Zr", 0.6989, 0.4141, 0.3458], ["O", 0.9895, 0.8975, 0.6175], ["O", 0.2, 0.6699, 0.4634], ["Zr", 0.8264, 0.8534, 0.9302], ["O", 0.0482, 0.3076, 0.9808], ["O", 0.5768, 0.5266, 0.4515], ["Zr", 0.1775, 0.2608, 0.6981], ["O", 0.5921, 0.2855, 0.4153], ["O", 0.8359, 0.2482, 0.0628], ["Zr", 0.5973, 0.6965, 0.3594], ["O", 0.3741, 0.5589, 0.595], ["O", 0.2729, 0.9053, 0.5584], ["O", 0.8577, 0.9957, 0.3131], ["Zr", 0.3332, 0.8493, 0.838], ["O", 0.3276, 0.2314, 0.1517], ["Zr", 0.9014, 0.8703, 0.4527], ["Zr", 0.1245, 0.6387, 0.2901], ["O", 0.4271, 0.3684, 0.7139], ["O", 0.8313, 0.2007, 0.5539], ["O", 0.0101, 0.6328, 0.6147], ["O", 0.9187, 0.9867, 0.8467], ["O", 0.0578, 0.1598, 0.7939], ["Zr", 0.8355, 0.6718, 0.1637], ["O", 0.2664, 0.3612, 0.5195], ["O", 0.5497, 0.8001, 0.5062], ["O", 0.6684, 0.3826, 0.8737], ["Zr", 0.955, 0.1447, 0.9525], ["Zr", 0.1644, 0.5197, 0.5729], ["O", 0.0727, 0.9547, 0.3907], ["O", 0.9949, 0.5728, 0.1698], ["Zr", 0.3554, 0.8037, 0.1845], ["Zr", 0.9725, 0.2942, 0.4577], ["O", 0.7304, 0.7126, 0.0085], ["Zr", 0.7001, 0.9836, 0.2223], ["Zr", 0.9343, 0.0726, 0.6765], ["O", 0.2898, 0.2304, 0.8579], ["Zr", 0.0341, 0.9294, 0.2069], ["O", 0.0991, 0.2127, 0.3513], ["O", 0.6583, 0.9077, 0.8461], ["Zr", 0.7035, 0.5704, 0.8906], ["O", 0.4997, 0.9396, 0.1376], ["O", 0.8278, 0.1922, 0.7975], ["O", 0.3907, 0.4289, 0.3229], ["O", 0.3438, 0.1777, 0.3919], ["O", 0.0703, 0.1406, 0.565], ["Zr", 0.2167, 0.0489, 0.462], ["Zr", 0.4275, 0.5107, 0.1557], ["O", 0.0356, 0.3721, 0.6085], ["Zr", 0.6346, 0.8491, 0.6615], ["O", 0.591, 0.1417, 0.1361], ["Hf", 0.5674, 0.0122, 0.9728], ["O", 0.7157, 0.6917, 0.7346], ["Zr", 0.8349, 0.5967, 0.6094], ["Zr", 0.9553, 0.3968, 0.1236], ["O", 0.8144, 0.4991, 0.0503], ["Hf", 0.2347, 0.3274, 0.3233], ["Zr", 0.759, 0.3298, 0.709], ["Zr", 0.4314, 0.1008, 0.248], ["O", 0.5475, 0.037, 0.6419], ["O", 0.5993, 0.2602, 0.6421], ["O", 0.7778, 0.7418, 0.5073], ["O", 0.7701, 0.9762, 0.574], ["Zr", 0.6607, 0.2884, 0.0334], ["O", 0.7073, 0.8089, 0.2594], ["O", 0.4073, 0.747, 0.3574], ["Zr", 0.3684, 0.5233, 0.7937], ["O", 0.963, 0.751, 0.3217], ["O", 0.3586, 0.7795, 0.9994], ["O", 0.1993, 0.4454, 0.7528], ["O", 0.0481, 0.0632, 0.0877], ["Hf", 0.2353, 0.3117, 0.0138], ["O", 0.245, 0.6883, 0.7423], ["O", 0.0992, 0.4659, 0.3921], ["O", 0.7451, 0.5834, 0.298], ["O", 0.569, 0.179, 0.9042], ["O", 0.162, 0.9011, 0.8289], ["O", 0.7487, 0.9981, 0.0415], ["O", 0.8715, 0.3479, 0.2951], ["Zr", 0.6516, 0.1215, 0.5202], ["O", 0.3439, 0.4521, 0.988], ["O", 0.5865, 0.0458, 0.3613], ["O", 0.1502, 0.3929, 0.1666], ["O", 0.5975, 0.4015, 0.1666], ["O", 0.418, 0.0096, 0.8621]]}, "run_times": ["r²SCAN and HSE06 on the channel's crystal in our DFT code (8 atoms): 40 s on 16 vCPUs (AMD EPYC).", "melt, quench and vibrations of the glass with PET-MAD, 6 runs (99 atoms): 2,124 to 2,845 s each on 4 vCPUs (AMD EPYC).", "r²SCAN relaxation of the glass in our DFT code, 6 runs (99 atoms): 138 to 307 s each on 16 vCPUs (AMD EPYC).", "levels of the glass in our DFT code, once with HSE06 and twice with dielectric-dependent PBE0, 6 runs (99 atoms): 221 to 571 s each on 16 vCPUs (AMD EPYC, Intel Xeon).", "melt and quench of the insulator on the channel with PET-MAD, 10 runs (221 atoms): 584 to 1,356 s each on 16 vCPUs (AMD EPYC, Intel Xeon).", "r²SCAN relaxation of the stack in our DFT code, 10 runs (221 atoms): 217 to 751 s each on 16 vCPUs (AMD EPYC, Intel Xeon)."]}